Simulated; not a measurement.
{"formula": "RbPb2Br5", "space_group": "I4/mcm", "property": "relaxed structure and ground state", "method": {"name": "r²SCAN", "program": "VASP 6.6.1", "in_general": "The crystal is relaxed with density functional theory in VASP, a plane-wave PAW code, using r²SCAN, a meta-GGA functional, with spin. DFT starts from a learned potential's guess (PET-MAD or PET-OMat) where that lies near the starting structure, and from the starting structure too where the guess goes far. A few collinear magnetic orders are tried wherever a moment survives, and the relaxation keeps the starting symmetry unless such an order lowers it. All this is at 0 K, for perfectly ordered crystals, without zero-point energy, spin–orbit coupling, a Hubbard U or long-range dispersion forces. VASP gives the energies, forces and stresses, and our own optimiser moves the atoms and the cell, with the stress corrected for the finite cutoff.", "caveats": ["Spin–orbit coupling, which is left out, may narrow this gap. In our tests on 186 insulators with lead, pooled over methods from PBE and r²SCAN to hybrids and G₀W₀, it took 0.3 eV off the gap in the median, and up to 1.4."]}, "structure": {"cell": {"a": 8.48, "c": 14.843}, "sites": [["Rb", "4a", 0, 0, 0.25], ["Pb", "8h", 0.1664, 0.6664, 0], ["Br", "4c", 0, 0, 0], ["Br", "16l", 0.1554, 0.6554, 0.3664]], "relaxed_in": "r²SCAN", "starting_structure": "a measured one from the Crystallography Open Database", "before_relaxation": {"space_group": "I4/mcm", "cell": {"a": 8.41, "c": 14.5}, "sites": [["Rb", "4a", 0, 0, 0.25], ["Pb", "8h", 0.158, 0.658, 0], ["Br", "4c", 0, 0, 0], ["Br", "16l", 0.163, 0.663, 0.365]]}}, "values": {"volume_Å3_per_atom": 33.36, "density_g_per_cm3": 5.6, "formation_energy_eV_per_atom": -1.33, "cohesive_energy_eV_per_atom": 2.95, "band_gap_eV": 3.41, "least_direct_gap_eV": 3.6, "magnetic_order": "none"}, "measured": ["Measured at an unlisted temperature: a = 8.410 Å and c = 14.500 Å (Journal of the Chemical Society, page 119, 1937; COD 1010211). Cells that old were often given in kX units, and so may be 0.2% too short. The relaxed volume is 4.1% larger. In the measured cell, the relaxed fractional coordinates put every atom within 0.10 Å of its measured place."], "notes_on_the_results": {"notes": ["Relaxed RbPb₂Br₅: space group I4/mcm, 16 atoms in the primitive cell, 33.36 Å³ per atom, 5.60 g/cm³", "Neighbours: Rb has 10 Br (8 at 3.64 and 2 at 3.71 Å). Pb has 8 Br (2 at 2.91, 2 at 3.16 and 4 at 3.37 Å). Br1 has 4 Pb at 3.16 Å and 2 Rb at 3.71 Å. Br2 has 3 Pb (1 at 2.91 and 2 at 3.37 Å) and 2 Rb at 3.64 Å. The shortest Pb–Pb distance is 3.99 Å.", "Formation energy: −1.330 eV per atom, from bcc Rb (space group Im-3m), fcc Pb (space group Fm-3m) and solid Br₂ (space group Cmce).", "Magnetism: no moments survive from a start with parallel spins.", "Band gap (r²SCAN): 3.41 eV, indirect, from a point near k = (0.55, 0, 0.04) to the zone-boundary point k = (0, 0, 1). The least direct gap is 3.60 eV, at the zone-boundary point k = (0, 0, 1). Spin–orbit coupling, which is left out, may narrow this gap. In our tests on 186 insulators with lead, pooled over methods from PBE and r²SCAN to hybrids and G₀W₀, it took 0.3 eV off the gap in the median, and up to 1.4. Here k is in the reciprocal axes of the conventional cell."]}, "run_times": {"this_calculation": ["VASP, r²SCAN single point, 2 runs (16 atoms): 6.7 min (36 k-points) and 27 min (16 k-points, spin-polarised, light settings) on 4 vCPUs.", "The learned potential PET-OMat, finite-difference Hessian to precondition DFT's relaxation (16 atoms): 9 s on 4 vCPUs (Intel Xeon).", "VASP, r²SCAN relaxation (16 atoms, 16 k-points, 3 steps): 4.8 min on 16 vCPUs (AMD EPYC).", "VASP, r²SCAN single point with band energies (16 atoms, 16 k-points, bands at 95 k-points): 11 min on 16 vCPUs (Intel Xeon).", "Together these used 6.4 vCPU-hours."]}}